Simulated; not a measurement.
{"material": "amorphous As₄₃Se₅₇", "family": "selector and phase-change alloys", "design": {"base": "As", "second": "Se", "second_percent": 57, "third": null, "third_percent": 0, "fourth": null, "fourth_percent": 0}, "nominal_atomic_percent": {"As": 43.0, "Se": 57.0}, "method": "A learned potential (a NEP) cooled 6 melts of about 100 atoms (starting temperature 1200 K) at 0.7 K/ps, under 0.3 GPa, and another, PET-MAD, annealed them. r²SCAN+rVV10 then relaxed each glass's atoms and volume at 0 K. The melts were cooled under a load, which was chosen to bring six trial glasses near their measured densities. So fast a quench leaves more disorder than a real glass has, and the composition may really crystallise or unmix. The cells were relaxed in r²SCAN+rVV10 at one k-point, without spin, first by VASP and then more tightly by our DFT code, which moved a cell's atoms by up to 2.10 Å. The density, the neighbours, the spectrum and HSE06's levels are our DFT code's, of the cells as it left them. The moduli, the formation energy and any dielectric constant are VASP's, of the cells as VASP had left them. A cell counts as relaxed if no force is over 0.15 eV/Å. A learned potential proposes how the ions follow a strain or a field, and directions in which it slides are pinned. That can leave one cell's modulus a fifth too high. The moduli are Voigt's averages, an upper bound. Neighbours are counted within 0.4 Å of the sum of their covalent radii but not across four-membered rings, and their means are over the atoms. The mean bond length averages each kind of bond's median. The formation energy is from the elements' crystals and molecules, whose runs had their own cutoff and k-meshes, with no correction. The electrons' responses are plain r²SCAN's. The spectrum is our DFT code's, of independent electrons on a 2×2×2 mesh, with the empty bands raised by HSE06's shift. Tauc's line is fitted where α is 100,000 to 400,000 per cm. The index is at 1550 nm, from that spectrum alone. The index leaves out the defects' absorption, below the Tauc gap or under 0.25 eV in r²SCAN. From that cut up to the foot of the range of Tauc's fit, or to 0.2 eV above the cut if that is higher, ε₂ is capped by a curve of Tauc's form, (1 − cut/E)², which is scaled to meet the spectrum there, so that ε₂ falls to zero with no step. That shape is a choice. The index's standard error holds the cut and the cap still. A nearly gapless cell's index can be a fifth from the others'. The gap between a cell's HSE06 levels is left out where its gap at Γ in r²SCAN+rVV10 is under 0.25 eV, as such a cell may have a lower state with spin. In plain r²SCAN the mean gap of the cells whose HSE06 gaps are given is 1.12 eV at Γ, but 1.06 eV on the spectrum's mesh, so a gap at Γ can overstate a cell's band gap.", "check_against_measurements": {"summary": "Against measurements on chalcogenide films and glasses, this method's mean error, and its root-mean-square error in a change, were: density 3% low and 4% (32 cases, and 1 with no value); Young's modulus 14% low and 20% (32 cases); index 7% high and 11% (18 cases); dielectric constant κ 4% high and 24% (8 cases, and 2 with no value); Tauc gap 22% low and 29% (27 cases). Over amorphous materials of all sorts, they were 1% high and 2% for 50 bond lengths, and 1% high and 13% for 53 coordination numbers. Between like materials the Tauc gap did no better than predicting no change. There were too few cases to judge dielectric constant κ. No formation energy or thermal conductivity was compared. The check didn't have the cap on the spectrum, or our DFT code's relaxation, spectra and levels, so the errors with those are untested.", "properties": {"density": {"bar": "met", "least_change_taken_as_resolved": "10%"}, "Young's modulus": {"bar": "missed, with an error in a change of 20%, against a bar of 13% and 44% for predicting no change", "least_change_taken_as_resolved": "22%"}, "refractive index": {"bar": "missed, with an error in a change of 11%, against a bar of 3.5% and 22% for predicting no change", "least_change_taken_as_resolved": "13%"}, "mean bond length": {"bar": "missed, with an error in a change of 2.7% among films, against a bar of 2% and 22% for predicting no change", "least_change_taken_as_resolved": "4%"}, "mean coordination number": {"bar": "missed, with an error in a change of 13% (15% among films), against a bar of 10% and 69% for predicting no change", "least_change_taken_as_resolved": "17%"}}, "failed": {"Tauc gap, between like materials": "an error in a change of 29%, against a bar of 9% and 24% for predicting no change"}}, "density_g_per_cm3": {"mean": 4.431, "standard_error": 0.016, "cells": 6}, "youngs_modulus_gpa": null, "refractive_index": {"mean": 2.872, "standard_error": 0.013, "cells": 6}, "static_dielectric_constant": {"mean": 12.403, "standard_error": 0.103, "cells": 2}, "tauc_gap_ev": {"mean": 1.54, "standard_error": 0.03, "cells": 6}, "mean_coordination": {"mean": 2.433, "standard_error": 0.006, "cells": 6}, "mean_bond_length_angstrom": {"mean": 2.428, "standard_error": 0.001, "cells": 6}, "formation_energy_ev_per_atom": {"mean": -0.03, "standard_error": 0.003, "cells": 6}, "reuss_lower_bound_on_youngs_modulus_gpa": null, "neighbours": {"As": {"As": {"number": 0.434, "median_distance_angstrom": 2.512}, "Se": {"number": 2.578, "median_distance_angstrom": 2.422}}, "Se": {"As": {"number": 1.944, "median_distance_angstrom": 2.422}, "Se": {"number": 0.053, "median_distance_angstrom": 2.36}}}, "spectrum": {"note": "Near and below the gap it includes the defect states that so fast a quench leaves. There one cell's transition can dominate, and so coarse a mesh can exaggerate it. Points that those lowest transitions dominate are left out.", "photon_energy_ev": [1.0, 1.5, 2.0, 2.5, 3.0, 3.5, 4.0, 4.5], "epsilon_2": [0.412, 0.316, 1.809, 5.017, 7.926, 9.494, 10.116, 10.04]}, "each_cells_hse06_gap_between_levels_at_gamma_ev": [1.801, 1.598, null, 1.36, 1.3, 1.655], "hse06_shift_of_the_spectrum_ev": 0.464, "each_cells_refractive_index": [2.831, 2.878, 2.911, 2.868, 2.9, 2.846], "notes_on_the_results": {"why_null": "Values of youngs_modulus_gpa and reuss_lower_bound_on_youngs_modulus_gpa that aren't known to be sound are left out.", "remarks": ["Cell 1 gave no response to a field. As VASP had left it, its Born charges missed their sum rule by over 0.1 e an atom, as a stalled run's can, and it is left out.", "Cell 3 gave no response to a field. As VASP had left it, its gap in r²SCAN is under 0.25 eV, which is too narrow for a finite field.", "HSE06's highest filled and lowest empty levels at Γ may be a defect's.", "HSE06's shift is how much further apart it puts the six levels on each side of the gap, on average, than r²SCAN does.", "Tauc's line is fitted to the cells' mean r²SCAN spectrum of independent electrons, raised by HSE06's shift, where α is 100,000 to 400,000 cm⁻¹.", "The cells that have a spectrum have a mean density of 4.431 g/cm³.", "The index depends on the place and the shape of its cut. With a linear ramp from 0.2 eV below the cut to 0.2 eV above it, in place of the cap, it would be 2.877."]}, "run_times": ["melt and quench on a learned NEP in LAMMPS, and an anneal on PET-MAD-S 1.6, 6 runs (98 to 102 atoms): 964 to 1,169 s each on 4 vCPUs (AMD EPYC).", "r²SCAN+rVV10 relaxation in our DFT code, 6 runs (98 to 102 atoms): 85 to 245 s each on 8 vCPUs (AMD EPYC).", "r²SCAN optical spectrum and HSE06 levels in our DFT code, 6 runs (98 to 102 atoms): 137 to 229 s each on 16 vCPUs (AMD EPYC, Intel Xeon)."]}